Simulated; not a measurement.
{"formula": "CaPtSn", "space_group": "Pnma", "property": "optical response and colour of a metal", "method": {"name": "r²SCAN", "program": "dft", "known_error": "In our tests on 21 metals, its reflectance near 633 nm missed the measured one by 4 percentage points in the median, but by 19 to 28 in copper, TiN and AuAl₂, and in an earlier test by 38 in VN."}, "notes": ["The spectrum is that of independent particles, without local fields or spin–orbit coupling. The free electrons' damping isn't calculated, but taken as 0.1 eV. The transitions between bands are smeared by 0.1 eV, and their lifetimes, which would smooth peaks and dips, are left out.", "A reflectance is a flat surface's at normal incidence, and the colour is that of its mirror reflection in daylight. They and ε are means over polarisations. The film is free-standing and has that mean ε, and the sunlight is AM1.5G. The sphere is far smaller than the wavelength, and a value for a range is a mean over photon energy. The dip is the lowest clear local minimum from 390 to 750 nm, and its place is only rough.", "The lowest plasmon is taken as the first energy at which ε₁ rises through zero with an ε₂ under 2, or under 5 if that zero is sharp. The strongest peak of energy loss can lie far higher. Over 8 eV ε₁ often grazes zero, so the plasmon can be many eV wide, and another zero could have counted. Its energy hasn't been tested against measurement."], "values": {"unscreened_plasma_energy_of_free_electrons_eV": 3.94, "least_unscreened_plasma_energy_over_polarisations_eV": 3.1, "polarisation_of_plasmon_and_onset": "along b", "lowest_plasmon_eV": 12.98, "interband_onset_eV": null, "reflectance_percent": {"450 nm": 42, "550 nm": 42, "633 nm": 56, "650 nm": 56}, "permittivity_at_633_nm": {"ε1": -4.0, "ε2": 12}, "dip_in_reflectance": {"wavelength_nm": 520, "reflectance_percent": 36}, "interband_ε2": {"0.5 eV": 64, "0.75 eV": 49, "1 eV": 27, "1.25 eV": 21, "1.5 eV": 18, "2 eV": 11, "3 eV": 12, "5 eV": 6.3}, "plasmonic_quality_−ε1/ε2_at_633_nm": 0.33, "colour_CIELAB": {"L*": 73, "a*": 13, "b*": 5, "C*": 14}, "sunlight_absorbed_by_an_opaque_piece_percent": 43, "daylight_through_a_10_nm_film_percent": 43, "width_of_hyperbolic_range_eV": 0.0, "absorption_of_a_small_sphere_in_water_um2_per_um3": {"400 to 700 nm": 22, "700 to 1350 nm": 6.8}, "mean_interband_ε2_from_800_to_2500_nm": 34}, "structure": {"cell": {"a": 7.352, "b": 4.607, "c": 7.93}, "sites": [["Ca", "4c", 0.0186, 0.25, 0.187], ["Pt", "4c", 0.2909, 0.25, 0.8961], ["Sn", "4c", 0.1681, 0.25, 0.5755]], "relaxed_in": "r²SCAN", "starting_structure": "a calculated one from the Materials Project"}, "ground_state": {"method": "r²SCAN", "program": "dft", "energy_above_hull_meV_per_atom": 0, "magnetic_order": "none"}, "notes_on_the_results": {"notes": ["The free electrons' plasma energy is 3.94 eV (3.1 along a, 4.4 along b and 4.2 along c). The plasmon is given for light polarised along b, where the crystal conducts best. That polarisation's ε₁ first rises through zero at 2.35 eV, but with an ε₂ of 6.6 that is too damped to count as a plasmon. The lowest zero that is sharp, or has little loss, is the plasmon at 12.98 eV. By axis, the lowest plasmons are: none under 8 eV (a zero at 0.41 eV is too damped) along a, none under 8 eV (a zero at 2.35 eV is too damped) along b and 2.32 eV along c.", "Up to 8 eV, the mean ε₂ of the transitions between bands has a local peak of 12 at 3.0 eV. For light polarised along b, the ε₂ of the transitions between bands is already over 1 at 0.3 eV, the lowest energy that is looked at, so no onset is given. A clear window, in which it stays under 1 just above the plasmon, is looked for only where the plasmon lies under 5 eV.", "At 633 nm, by axis, ε is 2.0 + 15i along a, −6.6 + 11i along b and −7.5 + 11i along c. Depending on the polarisation, it reflects 47% along a, 59% along b and 62% along c, a contrast of 15 points.", "Between 0.5 and 5 eV, a small sphere of it in water absorbs with its most prominent peak at 2.21 eV, where its cross-section for each volume is 32 μm² per μm³ and ε is −3.0 + 5.3i for the polarisation that absorbs most. By 5 eV that cross-section has risen further, to 64. The sphere's plasmon needs ε₁ near −3.5 and a small ε₂.", "From 4.62 eV to 6.17 eV, ε₁ is negative for one polarisation and positive for another, and that is the widest of several such stretches. But to count as hyperbolic it has to be larger in size than ε₂ in both, and no such range is 0.05 eV wide. Within that stretch it comes nearest at 5.36 eV, where ε is 0.92 + 6.2i along a, −0.12 + 6.7i along b and −0.89 + 6.0i along c."]}, "run_times": {"this_property": ["r²SCAN single point with independent-particle optics (12 atoms, 224 k-points, 116 empty bands): 59 min on 4 vCPUs (AMD EPYC)."]}}